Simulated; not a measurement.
{"formula": "Ru0.25Mn0.75Si", "space_group": "P2_13", "property": "random alloy", "of": {"alloy": "Ru1-xMnxSi", "x": 0.75}, "method": {"name": "r²SCAN on a special quasirandom cell of 64 atoms, at 0 K and without the entropy of mixing", "program": "The DFT code, and icet 4.0 for the arrangement", "known_error": "We have no test on such alloys, and in our tests on six alloys of two metals, the mixing energy missed the measured or fitted one by 17 meV per atom on average, and by 48 in Cu–Au."}, "notes": ["The cell's spins were started in the ferromagnetic order that was found for MnSi. No other start was tried, so a lower state may exist, and a real alloy's spins may be disordered. The mixing energy is taken from each end member's own lowest state, which for RuSi has no moments.", "In our tests on metals, r²SCAN made strong magnets' moments 14% too large on average, and gave moments to many that have no magnetic order, which can also shift a mixing energy.", "Spin–orbit coupling is left out, though it is strong on Ru, and can change or remove the moments, and with them the order and any gap.", "The formation energy is relative to antiferromagnetic δ-Mn (lower in r²SCAN than its usual form), hcp Ru and diamond Si.", "Our list of phases has no other structure of this formula, so none was compared."], "structure": {"cell": {"a": 4.617}, "sites": [[{"Ru": 0.25, "Mn": 0.75}, "4a", 0.111, 0.111, 0.111], ["Si", "4a", 0.4055, 0.4055, 0.4055]], "relaxed_in": "r²SCAN", "starting_structure": "one between the relaxed RuSi and MnSi, both begun in the structure of RuSi, which is a calculated one from the Materials Project"}, "values": {"mixing_energy_meV_per_atom": 4.6, "interaction_parameter_eV_per_shared_site": 0.05, "formation_energy_eV_per_atom": -0.409, "net_spin_moment_μB_per_atom": 0.88, "mean_sizes_of_spin_moments_in_atomic_spheres_μB": {"Mn": 2.44, "Ru": 0.2, "Si": 0.11}, "density_g_per_cm3": 6.38, "volume_Å3_per_atom": 12.3, "volume_above_vegards_law_percent": 1.5}, "ground_state": {"method": "r²SCAN", "program": "dft", "energy_above_hull_meV_per_atom": 34}, "notes_on_the_results": {"notes": ["The cell has no gap in r²SCAN, so HSE06 wasn't run.", "Among measured and predicted phases the hull is of Mn5Si3 (P6_3/mcm), RuSi2 (Cmce) and MnSi (P2_13), and lies 29 meV per atom below the end members in this structure, from which the mixing energy is taken.", "The mixing energy takes the end members on the cell's own k-points, and would be 4.6 meV per atom with them on their usual meshes. In our tests on small cells of metals, the k-points left errors of up to 4 meV per atom in the mixing energy.", "The structure is the supercell's average, in RuSi's symmetry, and the atoms lie up to 0.10 Å from its sites. A learned potential took the relaxation's first steps, and DFT finished it."]}, "run_times": {"this_property": ["r²SCAN single point, 9 runs (8 atoms): from 2 s (108 k-points, light settings) to 55 s (1,024 k-points, spin-polarised) on 4 vCPUs, summing to 2.3 min.", "r²SCAN single point, 14 runs: from 12 s (8 atoms, 432 k-points, spin-polarised, light settings) to 2.4 min (16 atoms, 216 k-points, spin-polarised, light settings) on 16 vCPUs, summing to 14 min.", "r²SCAN single point (64 atoms, 150 k-points, spin-polarised): 14 min on 32 vCPUs (AMD EPYC).", "r²SCAN relaxation (8 atoms, 250 k-points, 4 steps): 12 s on 4 vCPUs (AMD EPYC).", "r²SCAN relaxation, 4 runs (spin-polarised): from 28 s (8 atoms, 432 k-points, 5 steps) to 2.0 h (64 atoms, 4×4×4 k-mesh, 6 steps) on 16 vCPUs, summing to 2.1 h.", "r²SCAN single point with band energies, 2 runs (8 atoms, 250 k-points): 7 s (bands at 42 k-points) and 9 s (bands at 71 k-points) on 4 vCPUs (AMD EPYC).", "r²SCAN single point with band energies (8 atoms, 1,024 k-points, bands at 121 k-points, spin-polarised): 21 s on 16 vCPUs (Intel Xeon).", "The learned potential PET-OMat, first guess at the structure, which DFT may not use (8 atoms): 11 s on 4 vCPUs (AMD EPYC).", "The learned potential PET-OMat, relaxations of the shaken end members, with the choice of their supercell (64 atoms): 19 s on 4 vCPUs (AMD EPYC).", "icet and the learned potential PET-OMat, search for a special quasirandom structure, and its relaxation to start DFT from (64 atoms): 24 s on 4 vCPUs (AMD EPYC).", "Together these used 45 vCPU-hours.", "Its runs, timed or not, include those on its pure end members."]}}